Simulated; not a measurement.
{"formula": "Ca2PbTeO6", "space_group": "R3", "property": "spin–orbit splittings at the band edges", "method": {"name": "r²SCAN with spin–orbit coupling", "program": "dft", "known_error": "In our tests on 11 semiconductors with no atom heavier than tellurium, r²SCAN's split-off energies were typically 5% under the measured ones (in Carrier and Wei, arXiv:cond-mat/0403409), while its gaps are usually too narrow, and its spin splittings have had only one test against measurement (Sakano et al., arXiv:1205.3005)."}, "notes": ["The bands, and so the gap, were made self-consistent with spin–orbit coupling, with no atom moved.", "Coordinates of k are in the reciprocal axes of the conventional cell.", "The remaining notes are on the crystal's structure and ground state.", "The gap in r²SCAN is typically 20 to 30% too narrow, by our tests.", "With spin–orbit coupling a gap in r²SCAN is usually too narrow, so it needn't be nearer the real one than the gap without."], "structure": {"cell": {"a": 5.749, "c": 15.561}, "sites": [["Ca", "3a", 0, 0, 0], ["Ca", "3a", 0, 0, 0.4813], ["Pb", "3a", 0, 0, 0.2169], ["Te", "3a", 0, 0, 0.6884], ["O", "9b", 0.0066, 0.738, 0.6077], ["O", "9b", 0.0128, 0.2924, 0.7516]], "relaxed_in": "r²SCAN", "starting_structure": "a calculated one from the Alexandria database"}, "values": {"r²SCAN_gap_without_the_coupling_eV": 3.12, "r²SCAN_gap_with_the_coupling_eV": 2.99, "valence_top_at": "near k = (0.02, 0.33, 1.25)", "conduction_bottom_at": "near k = (0, 0.02, 1.48)", "valence_spin_splitting_meV": 3, "conduction_spin_splitting_meV": 14, "conduction_spin_splitting_coefficient_α_eV_Å": 0.26}, "ground_state": {"method": "r²SCAN", "program": "dft", "energy_above_hull_meV_per_atom": 71, "magnetic_order": "none"}, "notes_on_the_results": {"notes": ["Without the coupling, neither edge is a threefold level that lies clear of the other bands, so no split-off energy is given.", "Spins at the valence edge: the band's two branches lie 2.8 meV apart. The edge is a valley away from the k-points at which time reversal makes them meet, so it has no linear coefficient.", "Spins at the conduction edge: the band's two branches lie 14 meV apart. The edge lies 0.028 Å⁻¹ from the zone-boundary point k = (0, 0, 1.5), where time reversal makes them meet, and 3.3 meV lower than the band there. Near that point they part by 2αk, with a linear coefficient α of 0.26 eV Å across [0 0 1] and next to nothing along it. The spins circle round the point at right angles to k, in Rashba's pattern. Their component along any one axis makes up at most 50% of their squared length, with each direction of k weighted by its splitting squared. Rashba's pattern makes up 87% of the spins' squared length, with the same weights."]}, "run_times": {"this_property": ["r²SCAN+SOC single point with band energies (10 atoms, 4×4×4 k-mesh, with a search for the band edges over many further k-points): 46 s on 16 vCPUs (Intel Xeon)."]}}